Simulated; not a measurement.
{"property": "adsorption energy", "adsorbate": "Zr(NMe2)4", "adsorbate_name": "tetrakis(dimethylamido)zirconium", "adsorbate_formula": "C8H24N4Zr", "surface": "a free monolayer of MoS₂", "series": ["Adsorption of compounds of Zr on a free monolayer of MoS₂, changing the ligands", "Adsorption of the compounds M(NMe2)4 on a free monolayer of MoS₂, changing the central atom M", "Adsorption of Zr(NMe2)4 on layered materials, changing the material"], "definition": "The energy of the slab with one adsorbate, less those of the relaxed clean slab and the free adsorbate, so that a negative one means binding. It has no zero-point, thermal or spin–orbit term.", "method": "Plane-wave PAW DFT, with a dipole correction and Gaussian smearing of 0.01 eV, extrapolated to none. r²SCAN+rVV10 relaxed the slabs at a cutoff of 570 eV with a shifted 2×2 mesh. rev-vdW-DF2, RPBE-D3, HSE06-D3 and ωB97M-V are self-consistent single points on those structures, at 510 eV (570 for ωB97M-V). D3 is the dftd3 library's, with zero damping for RPBE and Becke–Johnson damping for HSE06. The free adsorbate is in a box, at Γ, relaxed from a conformer that the learned potential OrbMol chose. The DFT code's cutoffs are the middle of a smooth edge, and its single points have its search for lower electronic states. The slab's runs have no spin, and that with the adsorbate was tested for a magnetic state.", "slab": "The sheet has the bulk crystal's lattice, and one atom is held so that it can't drift. Its cell has 32 S and 16 Mo, and one adsorbate on one side, which is 0.72 per nm².", "search": "The learned potential PET-MAD with D3 and another learned potential proposed poses from 240 starts and 48 further moves. DFT took a few steps in 10 trials, and went on to relax 3. The search was for the whole molecule, and didn't look for its reactions, whose products may lie much lower. Starts were put in contact, so a barrier may lie between the gas and a structure here.", "known_errors": "Against 9 measured energies of hydrocarbons, N₂ and CO on graphite or graphene, r²SCAN+rVV10 passed our check. It missed them by 0.01 eV on average (3% of their mean), and changes between like cases by 0.02 eV (7%). The other methods' errors in the energies were 6% in rev-vdW-DF2 and 6% in RPBE-D3. None of those adsorbates had Zr, so this case counts as unchecked. In 76 adsorptions of molecules on silicon and, less often, its oxide and nitride, mostly weak ones, the mean differences from our values corrected to CCSD(T) were 8% (0.05 eV) for r²SCAN+rVV10, 10% for rev-vdW-DF2, 12% for ωB97M-V, 15% for RPBE-D3 and 17% for HSE06-D3. In 70 random cases, two searches that were at least as thorough as this one differed by over 0.05 eV in five (by up to 1.2 eV, or about 50%), and in a sixth only one of them found a minimum with the molecule whole. So a lower structure is missed in a few per cent or more. In 25 cases, 1.3 to 2 times the area moved the energy by 0.02 eV on average (1%), and 0.19 at most. In 27 cases on nine crystalline faces, a slab half as thick again moved it by 0.01 eV on average (1%) and 0.08 at most, but on rutile TiO₂(110) the thickness moved it by up to 0.3 eV (12%).", "adsorption_energy_eV": {"r²SCAN+rVV10": -0.84, "rev-vdW-DF2": -0.77, "RPBE-D3": -0.85, "HSE06-D3": -1.18, "ωB97M-V": -0.94}, "agreement": "The 5 functionals agree on the sign. They span 0.41 eV, or 49% of r²SCAN+rVV10's value.", "log10_of_the_desorption_rate_per_s": {"about": "Only an estimate, which takes the binding energy for the barrier. Its prefactor of 1e16 per second is assumed, and could be off by two or three powers of ten. Each 0.1 eV of error in the energy is about another, and r²SCAN+rVV10 mostly binds too strongly, so the true rate is probably higher, and may lie outside the range. A reaction may come first.", "150 °C": {"r²SCAN+rVV10": 6, "range_over_the_functionals": [2, 7]}, "300 °C": {"r²SCAN+rVV10": 9, "range_over_the_functionals": [6, 9]}}, "in_r²SCAN+rVV10": {"geometry": {"about": "A bond here is a distance within 0.4 Å of the sum of two covalent radii, or 0.3 Å with H, and a partial one within about 0.7 Å.", "binding": "Its Zr is near enough to the surface's S for a long or partial bond.", "bonds_to_the_surface": {"adsorbate Zr (which had bonds to 4 N) to surface S (which had bonds to 3 Mo)": {"ang": [3.35], "bond_index_ICOBI": [null]}}, "height_of_its_lowest_N_over_the_outermost_S_ang": 3.02, "its_most_changed_bonds_free_and_adsorbed_ang": {"Zr–N": [[2.058, 2.086], [2.058, 2.078], [2.059, 2.068], [2.058, 2.059]]}, "largest_move_in_the_slab_but_for_H_ang": {"S": 0.01}, "shortest_distance_to_its_periodic_images_ang": 5.61}, "parts_of_the_energy_eV": {"straining_the_slab": 0.0, "straining_the_adsorbate": 0.37, "between_its_periodic_images_without_the_slab": -0.01, "joining_the_two_in_those_shapes": -1.2}, "rVV10's_term_within_the_whole_eV": -0.82, "bader_charges_e": {"net_on_the_adsorbate's_atoms": 0.12, "at_its_closest_bonds_before_and_after": {"adsorbate Zr (which had bonds to 4 N)": [2.36, 2.34], "surface S (which had bonds to 3 Mo)": [-0.66, -0.71]}}, "dipole_of_the_free_adsorbate_debye": 0.03, "shift_of_the_vacuum_level_on_adsorption_eV": -0.34, "structure": {"about": "In Å, from the slab's nearest atom, with z along the outward normal.", "cell_ang": [[12.693, 0.0, 0.0], [-6.346, 10.992, 0.0], [0.0, 0.0, 27.0]], "adsorbate": ["Zr -3.16 -0.03 3.37", "C -3.58 -2.84 3.37", "N -4.38 -1.68 3.03", "C -5.78 -2.00 3.10", "H -3.89 -3.29 4.32", "H -3.63 -3.62 2.59", "H -2.51 -2.58 3.47", "H -6.03 -2.86 2.47", "H -6.40 -1.17 2.76", "H -6.09 -2.26 4.13", "C -2.00 -0.19 6.35", "N -3.12 -0.12 5.44", "C -4.38 -0.13 6.16", "H -2.05 -1.09 6.98", "H -1.06 -0.22 5.80", "H -1.97 0.67 7.03", "H -5.23 -0.10 5.47", "H -4.47 0.74 6.83", "H -4.48 -1.03 6.78", "C -0.14 -1.26 3.13", "N -1.12 -0.21 3.11", "C -0.51 1.08 3.37", "H -0.57 -2.21 2.81", "H 0.29 -1.40 4.13", "H 0.70 -1.04 2.45", "H 0.11 1.06 4.28", "H 0.14 1.41 2.54", "H -1.27 1.86 3.51", "C -3.59 3.20 3.15", "N -4.03 1.83 3.03", "C -5.46 1.75 3.28", "H -2.55 3.31 2.83", "H -4.19 3.87 2.51", "H -3.68 3.57 4.18", "H -5.80 0.71 3.29", "H -5.73 2.20 4.25", "H -6.04 2.26 2.50"], "nearest_atoms_of_the_slab": ["S 0.00 0.00 0.00", "S -4.75 -2.76 0.00", "S -4.76 2.74 0.00", "S -6.34 -0.01 0.01", "S -1.59 -2.75 0.01", "S -1.59 2.74 0.01", "S 1.59 -2.75 0.01", "S -7.93 -2.75 0.01", "S -3.17 5.49 0.01", "S -7.93 2.74 0.01", "S 1.59 2.74 0.01", "S -3.17 -5.50 0.01", "S -3.17 -0.01 0.02", "S -6.34 -5.50 0.01", "S 3.17 0.00 0.01", "S -6.34 5.49 0.01"]}}, "orbital_levels_from_the_vacuum_eV": {"about": "A thin slab's edges differ from a thick crystal's, and may be those of either face. An empty level within 1.2 eV of the vacuum is left out.", "r²SCAN+rVV10": {"clean_slab_over_the_whole_zone": {"highest_filled": -6.16, "lowest_empty": -4.4}, "free_adsorbate": {"highest_filled": -4.71}, "clean_slab_on_the_mesh": {"highest_filled": -6.19, "lowest_empty": -4.34}, "with_the_adsorbate_on_the_mesh": {"highest_filled": -4.48, "lowest_empty": -4.0, "shares_of_those_on_the_adsorbate": [0.98, 0.0]}}, "HSE06": {"clean_slab_over_the_whole_zone": {"highest_filled": -6.38, "lowest_empty": -4.23}, "free_adsorbate": {"highest_filled": -5.35}, "clean_slab_on_the_mesh": {"highest_filled": -6.44, "lowest_empty": -4.16}, "with_the_adsorbate_on_the_mesh": {"highest_filled": -5.04, "lowest_empty": -3.98, "shares_of_those_on_the_adsorbate": [0.98, 0.0]}}}, "runs_below": "They are those on the slab with its adsorbate, and any that ran out of memory. The references' had like inputs, and are left out with their warnings. The first steps were stopped after six on purpose, which the DFT code can call a failure.", "run_times": ["run in the DFT code that needed more memory, 2 runs: 66 to 405 s each on 8 vCPUs (AMD EPYC).", "relaxations with a learned potential, and not DFT (85 atoms): 37 s on one shared H100.", "search for poses with the learned potential PET-MAD-S 1.6.0 and D3 (85 atoms): 670 s on 16 vCPUs (Intel Xeon).", "r²SCAN+rVV10 first steps from several poses in the DFT code, 3 runs (85 atoms): 376 to 1,232 s each on 8 vCPUs (AMD EPYC, Intel Xeon).", "r²SCAN+rVV10 relaxation, 2 runs (85 atoms): 322 to 477 s each on 8 vCPUs (AMD EPYC).", "r²SCAN+rVV10 single point (85 atoms): 872 s on 16 vCPUs (AMD EPYC).", "r²SCAN+rVV10 single point (85 atoms): 834 s on 8 vCPUs (AMD EPYC).", "rev-vdW-DF2 and RPBE single points (85 atoms): 85 s on 8 vCPUs (AMD EPYC).", "HSE06 single point (85 atoms): 23 s on one H200.", "ωB97M-V single point (85 atoms): 49 s on one H200."]}